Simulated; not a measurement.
{"formula": "C5H13ClN2O", "space_group": "P2_1", "property": "relaxed structure and formation energy", "method": {"name": "r²SCAN+rVV10", "program": "dft", "known_error": "On molecular and organic crystals with hydrogen in our tests, none with a Hubbard U, it put 14 formation energies 0.1 eV per atom below their measured enthalpies, and made volumes 5% too small, on average. Its competing phases and elements may have used any of our builds. Put on one zero, their energies agreed within 0.13 meV per atom in nine of ten, but about one magnetic run in fifty ended in another state."}, "notes": ["The hull is built from a list of measured and predicted phases of these elements, in the same method. Most of those were relaxed by a learned potential and then loosely by DFT, which in a few left the potential's cell as it was.", "The formation energy leaves out zero-point energy, which matters with so much hydrogen, and in our tests those of compounds rich in N–H bonds lay 0.06 to 0.19 eV per atom below their measured enthalpies.", "The cohesive energy is relative to free atoms, and not to free molecules.", "An organic compound can lie far above the hull and still keep, since its bonds change only over high barriers.", "The groups are judged by their atoms' distances, and leave out bonds to metals.", "A label such as C1 counts that element's sites, in the structure's order.", "The formation energy is relative to graphite, H₂ molecules, O₂ molecules, N₂ molecules and Cl₂ molecules.", "Our list of phases has no other structure of this formula, so none was compared.", "In a crystal of molecules, the gap in r²SCAN+rVV10 was typically 35 to 45% narrower than by G₀W₀ in our tests."], "structure": {"cell": {"a": 5.277, "b": 7.37, "c": 9.489, "beta": 92.59}, "sites": [["C", "2a", 0.0511, 0, 0.42], ["C", "2a", 0.1633, 0.8396, 0.3428], ["C", "2a", 0.1948, 0.8847, 0.186], ["C", "2a", 0.3933, 0.0293, 0.1623], ["C", "2a", 0.4085, 0.7745, 0.4176], ["H", "2a", -0.0095, 0.9556, 0.5229], ["H", "2a", 0.0108, 0.9265, 0.1401], ["H", "2a", 0.0237, 0.7295, 0.3416], ["H", "2a", 0.112, 0.5568, 0.6397], ["H", "2a", 0.1416, 0.6167, 0.1241], ["H", "2a", 0.1377, 0.2359, 0.1964], ["H", "2a", 0.1906, 0.1076, 0.4385], ["H", "2a", 0.2646, 0.7488, 0.0009], ["H", "2a", 0.3759, 0.7505, 0.5289], ["H", "2a", 0.4524, 0.6782, 0.1351], ["H", "2a", 0.4528, 0.3001, 0.176], ["H", "2a", 0.4426, 0.3768, 0.5876], ["H", "2a", 0.4805, 0.6486, 0.3734], ["O", "2a", 0.3896, 0.4862, 0.8682], ["N", "2a", 0.2706, 0.72, 0.1074], ["N", "2a", 0.3197, 0.2005, 0.1805], ["Cl", "2a", 0.1922, 0.9642, 0.8277]], "relaxed_in": "r²SCAN+rVV10", "before_relaxation": {"source": "a measured one from the Crystallography Open Database", "space_group": "P2_1", "cell": {"a": 5.338, "b": 7.457, "c": 9.899, "beta": 91.73}, "sites": [["C", "2a", 0.0625, 0, 0.4175], ["C", "2a", 0.1684, 0.8466, 0.3369], ["C", "2a", 0.1986, 0.9007, 0.1881], ["C", "2a", 0.3986, 0.0409, 0.1665], ["C", "2a", 0.409, 0.7771, 0.4032], ["H", "2a", 0.0272, 0.9593, 0.5069], ["H", "2a", 0.038, 0.9478, 0.1532], ["H", "2a", 0.0459, 0.7487, 0.3382], ["H", "2a", 0.0892, 0.5422, 0.6263], ["H", "2a", 0.1559, 0.6538, 0.1226], ["H", "2a", 0.162, 0.2654, 0.1844], ["H", "2a", 0.1824, 0.0959, 0.4229], ["H", "2a", 0.2427, 0.7681, 0.023], ["H", "2a", 0.376, 0.7355, 0.4927], ["H", "2a", 0.4365, 0.6798, 0.1353], ["H", "2a", 0.4491, 0.2984, 0.1714], ["H", "2a", 0.4693, 0.3719, 0.5918], ["H", "2a", 0.4728, 0.6799, 0.3508], ["O", "2a", 0.3903, 0.4944, 0.8666], ["N", "2a", 0.2654, 0.7402, 0.1058], ["N", "2a", 0.3368, 0.2103, 0.1891], ["Cl", "2a", 0.1824, 0.9753, 0.8366]]}}, "values": {"formation_energy_eV_per_atom": -0.391, "energy_above_hull_meV_per_atom": 75, "cohesive_energy_eV_per_atom": 4.15, "band_gap_eV": 5.55, "gap_is_direct": false, "least_direct_gap_eV": 5.59, "density_g_per_cm3": 1.37, "volume_Å3_per_atom": 8.38, "magnetic_order": "none", "covalent_groups_of_non_metals_per_formula_unit": {"C5H13N2O": 1}, "dimensions_of_bonding": 0, "is_polar": true, "nearest_neighbours_Å": {"H–N": 1.01, "C–H": 1.09, "C–O": 1.24, "H–Cl": 2.16}, "neighbours": {"C1 and C5": "3 H at 1.09 Å and 1 C at 1.52 to 1.53 Å", "C2": "1 H at 1.10 Å and 3 C (1 at 1.52, 1 at 1.53 and 1 at 1.54 Å)", "C3": "1 H at 1.09 Å, 1 N at 1.49 Å and 2 C at 1.52 and 1.54 Å", "C4": "1 O at 1.24 Å, 1 N at 1.33 Å (O–C–N 124°) and 1 C at 1.52 Å", "H1, H2, H3, H4, H7, H9, H12 and H13": "1 C at 1.09 to 1.10 Å", "H5 and H11": "1 N at 1.02 to 1.04 Å, facing 1 Cl at 2.16 to 2.23 Å (N–H···Cl 164 to 167°)", "H6, H8 and H10": "1 N at 1.01 to 1.03 Å, facing 1 Cl at 2.30 to 2.46 Å (N–H···Cl 147 to 157°)", "O": "1 C at 1.24 Å", "N1": "3 H (2 at 1.03 and 1 at 1.04 Å) and 1 C at 1.49 Å", "N2": "2 H at 1.01 and 1.02 Å (119° apart) and 1 C at 1.33 Å", "Cl": "1 H at 2.16 Å"}, "lowest_mixture_of_other_formulas": [{"formula": "NH3·H2O", "space_group": "Pbca", "share_of_atoms": 0.318, "formation_energy_eV_per_atom": -0.675}, {"formula": "NH4Cl", "space_group": "P-43m", "share_of_atoms": 0.273, "formation_energy_eV_per_atom": -0.706, "structure_is_from": "the Materials Project"}, {"formula": "CH4", "space_group": "I-43m", "share_of_atoms": 0.227, "formation_energy_eV_per_atom": -0.258, "structure_is_from": "the Materials Project"}, {"formula": "C", "share_of_atoms": 0.182}], "energy_above_that_mixture_meV_per_atom": 75}, "measured": ["Measured at an unlisted temperature: a = 5.338 Å, b = 7.457 Å, c = 9.899 Å and β = 91.73° (In et al., Acta Crystallographica B, 2001; COD 2103563). The relaxed volume is 6.4% smaller. In the measured cell, the relaxed fractional coordinates put every atom but H within 0.16 Å of its measured place, and every H within 0.41 Å. A measured place of H is often rough, above all where it was found with X-rays, which hardly see H and put it too near the atom that it is bonded to."], "notes_on_the_results": {"notes": ["DFT reaches this structure both by itself and after a learned potential has taken the relaxation's first steps. No distortion of lower symmetry was looked for, except any that an order of spins or orbitals brings, so the crystal may be unstable against one.", "Its volume ends 6% smaller than in the measured structure from which it began. The calculation leaves out thermal and zero-point expansion.", "The strongest bonds, judged by their lengths, form separate C₅H₁₃ON₂ groups and single Cl atoms, and the shortest contact between those is H–O at 2.16 Å. That joins two of one kind of part, and not parts of different kinds. Between atoms other than H it is O–N at 2.94 Å.", "No moments survive from a start with parallel spins.", "The band gap is indirect, from the zone-boundary point k = (0.5, 0, −0.5) to the zone-boundary point k = (0.5, 0.5, −0.5). The least direct gap lies at the zone-boundary point k = (0.5, 0, 0). Here k is in the reciprocal axes of the conventional cell."]}, "run_times": {"relaxation_and_ground_state": ["The learned potential PET-MAD, first guess at the structure, which DFT may not use (44 atoms): 31 s on 4 vCPUs (AMD EPYC).", "r²SCAN+rVV10 single point, 2 runs (44 atoms, 30 k-points, spin-polarised): 10 to 13 s each on 16 vCPUs (AMD EPYC).", "r²SCAN+rVV10 relaxation, 4 runs (44 atoms): from 16 s (16 k-points, 9 steps) to 29 s (30 k-points, 12 steps) on 16 vCPUs (AMD EPYC), summing to 85 s.", "r²SCAN+rVV10 single point with band energies, 2 runs (44 atoms, 30 k-points): 16 s (bands at 72 k-points) and 19 s (bands at 60 k-points) on 16 vCPUs (AMD EPYC).", "Together these used 40 vCPU-minutes."]}}